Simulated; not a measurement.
{"formula": "Te4O9", "space_group": "R-3", "property": "spin–orbit splittings at the band edges", "method": {"name": "r²SCAN with spin–orbit coupling", "program": "dft", "known_error": "In our tests on 11 semiconductors with no atom heavier than tellurium, r²SCAN's split-off energies were typically 5% under the measured ones (in Carrier and Wei, arXiv:cond-mat/0403409), while its gaps are usually too narrow, and its spin splittings have had only one test against measurement (Sakano et al., arXiv:1205.3005)."}, "notes": ["The bands, and so the gap, were made self-consistent with spin–orbit coupling, with no atom moved.", "The crystal has an inversion, which with time reversal keeps every level twofold, so no band's spins are split.", "Coordinates of k are in the reciprocal axes of the conventional cell.", "The remaining notes are on the crystal's structure and ground state.", "The gap in r²SCAN+rVV10 is typically 20 to 30% too narrow, by our tests."], "structure": {"cell": {"a": 9.327, "c": 14.463}, "sites": [["Te", "6c", 0, 0, 0.1817], ["Te", "18f", 0.0214, 0.2847, 0.5808], ["O", "18f", 0.0187, 0.1736, 0.2593], ["O", "18f", 0.0303, 0.7713, 0.5461], ["O", "18f", 0.0328, 0.1795, 0.9004]], "relaxed_in": "r²SCAN+rVV10", "starting_structure": "a measured one from the Crystallography Open Database"}, "values": {"r²SCAN_gap_without_the_coupling_eV": 2.83, "r²SCAN_gap_with_the_coupling_eV": 2.82, "valence_top_at": "zone-boundary point k = (0, 0.5, 1)", "conduction_bottom_at": "zone-boundary point k = (0, 0, 1.5)", "valence_spin_splitting_meV": 0, "valence_spin_splitting_coefficient_α_eV_Å": 0, "conduction_spin_splitting_meV": 0, "conduction_spin_splitting_coefficient_α_eV_Å": 0}, "ground_state": {"method": "r²SCAN+rVV10", "program": "dft", "energy_above_hull_meV_per_atom": 0, "magnetic_order": "none"}, "notes_on_the_results": {"notes": ["Without the coupling, neither edge is a threefold level that lies clear of the other bands, so no split-off energy is given."]}, "run_times": {"this_property": ["r²SCAN single point (26 atoms, 32 k-points): 16 s on 4 vCPUs (Intel Xeon).", "r²SCAN single point (26 atoms, 5×5×5 k-mesh): 8 s on 16 vCPUs (Intel Xeon).", "r²SCAN single point with band energies, 3 runs (26 atoms, 32 k-points): from 12 s (bands at 15 k-points) to 16 s (bands at 48 k-points) on 16 vCPUs (AMD EPYC), summing to 43 s.", "r²SCAN+SOC single point with band energies (26 atoms, 32 k-points, with a search for the band edges): 16 min on 16 vCPUs (AMD EPYC).", "Together these used 4.6 vCPU-hours."]}}